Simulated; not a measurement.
{"formula": "Li8CuN3", "space_group": "C2/m", "property": "refractive index and optical absorption", "method": {"name": "r²SCAN by independent particles, moved to HSE06's gap, without excitons, local fields, phonons or spin–orbit coupling", "program": "dft", "known_error": "In our tests on 54 crystals with direct gaps over 1.2 eV, it missed the refractive index measured below the gap by 3% on average, while Abbe numbers were about a quarter too high, and absorption near the edge was often only half the measured."}, "notes": ["The onsets share the error of HSE06's gap. In our tests on 80 compounds of Cu or Ag, HSE06 missed the measured gap by 0.35 eV on average, and was usually too narrow.", "Coordinates of k are in the reciprocal axes of the conventional cell."], "caution": "Some of these results are doubtful; see the notes after them.", "structure": {"cell": {"a": 9.814, "b": 3.625, "c": 7.311, "beta": 98.74}, "sites": [["Li", "4i", 0.0339, 0, 0.3711], ["Li", "4i", 0.3038, 0, 0.9746], ["Li", "4i", 0.3267, 0, 0.3366], ["Li", "4i", 0.3887, 0, 0.7212], ["Cu", "2a", 0, 0, 0], ["N", "2d", 0, 0.5, 0.5], ["N", "4i", 0.1631, 0, 0.1644]], "relaxed_in": "r²SCAN", "starting_structure": "a calculated one from the Alexandria database"}, "values": {"refractive_index_at_long_wavelengths": 2.3, "electronic_permittivity": 5.29, "refractive_index_at_589_nm": 2.68, "refractive_index_at_589_nm_by_polarisation": {"at 33° from c": 2.43, "along b": 2.5, "at 42° from a": 3.07}, "birefringence_at_long_wavelengths": 0.291, "birefringence_at_589_nm": 0.642, "abbe_number": null, "onset_of_direct_absorption_at_1_per_μm_eV": 2.11, "onset_above_band_gap_eV": 0.7, "onset_of_direct_absorption_at_10_per_μm_eV": 2.77, "direct_absorption_at_589_nm_per_μm": 1.0, "efficiency_of_an_ideal_solar_cell_0.5_μm_thick_by_direct_absorption_percent": 12.4}, "ground_state": {"method": "r²SCAN", "program": "dft", "energy_above_hull_meV_per_atom": 0, "magnetic_order": "none"}, "notes_on_the_results": {"notes": ["Every transition is moved up by 0.81 eV, which makes the least direct gap 1.87 eV, as in HSE06. The band gap in HSE06 is 1.40 eV, and without phonons nothing is absorbed between the two.", "The transition across r²SCAN's least direct gap, at the zone-boundary point k = (0, 0, 0.5), is weak: its Kane energy 2|p|²/m is 0.03 eV, as a mean over polarisations. The first transition at that point whose mean Kane energy is 1 eV or more lies 0.91 eV higher.", "Some polarisation reaches 1 per μm at 2.07 eV, and at 2.55 eV all of them do, a spread of 0.48 eV. The first polarisation lies at 39° from a and the last at 29° from c, 88° apart.", "Up to 9 eV, the mean ε₂, smoothed by 0.1 eV, has peaks of 6.4 at 3.4 eV and 5.4 at 4.8 eV.", "Light of 589 nm lies above the direct gap, so the index there is the real part of a complex one, which we haven't tested and which can change fast with the wavelength. The mean index rises by 0.2726 from 656 to 486 nm, for an Abbe number of 6.2, which doesn't count, since the crystal absorbs at or near those wavelengths.", "Sunlight (AM1.5G) offers 32.7 mA/cm² above the band gap of 1.40 eV, of which a film 500 nm thick on a mirror, with no reflection at its front, absorbs 12.5 by direct transitions. With only the radiative loss of a perfect absorber with that gap, a film's efficiency would be 12.4%. With so indirect a gap a real film also absorbs with a phonon's help, as silicon does, and could be far more efficient.", "The remaining notes are on the crystal's structure and ground state.", "At its size, the gap in r²SCAN is typically 20 to 40% too narrow, by our tests, and can be under half the real one."]}, "run_times": {"this_property": ["HSE06 single point (12 atoms, 128 k-points): 28 s on 16 vCPUs (Intel Xeon).", "r²SCAN single point with independent-particle optics (12 atoms, 240 k-points, 60 bands, k·p interpolation between the k-points): 73 s on 4 vCPUs (Intel Xeon).", "r²SCAN single point with independent-particle optics (12 atoms, 240 k-points, 1 k-point for the optics, 16 empty bands): 27 s on 4 vCPUs (Intel Xeon).", "Together these used 14 vCPU-minutes."]}}